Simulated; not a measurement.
{"formula": "PdAl3", "space_group": "P2_1/m", "property": "relaxed structure and formation energy", "method": {"name": "r²SCAN", "program": "dft", "known_error": "On alloys and other crystals with few anions or none in our tests, it missed measured formation enthalpies by 0.05 eV per atom and volumes by 1.5% on average. Its competing phases and elements may have used any of our builds. Put on one zero, their energies agreed within 0.13 meV per atom in nine of ten, but about one magnetic run in fifty ended in another state."}, "notes": ["The hull is built from a list of measured and predicted phases of these elements, in the same method. Most of those were relaxed by a learned potential and then loosely by DFT, which in a few left the potential's cell as it was.", "In our tests the cohesive energies of 22 transition metals missed by 0.4 eV per atom on average, and a compound carries its elements' errors in proportion.", "The states at the Fermi level are averaged over about 0.1 eV.", "A label such as Al1 counts that element's sites, in the structure's order.", "The formation energy is relative to fcc Pd (ferromagnetic in r²SCAN, unlike the real metal; the moments lower that metal by about 10 meV per Pd atom) and fcc Al."], "structure": {"cell": {"a": 3.192, "b": 8.291, "c": 4.956, "beta": 107.72}, "sites": [["Pd", "2e", 0.2339, 0.25, 0.4764], ["Al", "2e", 0.9501, 0.25, 0.9174], ["Al", "4f", 0.3627, 0.5345, 0.7319]], "relaxed_in": "r²SCAN", "before_relaxation": {"source": "a calculated one from the Alexandria database", "space_group": "P2_1/m", "cell": {"a": 3.44, "b": 8.162, "c": 4.888, "beta": 107.92}, "sites": [["Pd", "2e", 0.2163, 0.25, 0.4622], ["Al", "2e", 0.9158, 0.25, 0.8957], ["Al", "4f", 0.3591, 0.5376, 0.7275]]}}, "values": {"formation_energy_eV_per_atom": -0.459, "energy_above_hull_meV_per_atom": 46, "cohesive_energy_eV_per_atom": 4.18, "band_gap_eV": 0.0, "states_at_fermi_level_per_eV_per_atom": 0.28, "unenhanced_sommerfeld_coefficient_mJ_per_K2_per_mol_of_atoms": 0.65, "density_g_per_cm3": 4.98, "volume_Å3_per_atom": 15.62, "magnetic_order": "none", "dimensions_of_bonding": 3, "is_polar": false, "nearest_neighbours_Å": {"Pd–Al": 2.59}, "neighbours": {"Pd": "9 Al at 2.59 to 2.65 Å", "Al1": "3 Pd (1 at 2.61 and 2 at 2.64 Å) and 10 Al at 2.87 to 3.19 Å", "Al2": "3 Pd (2 at 2.59 and 1 at 2.65 Å) and 9 Al at 2.60 to 3.19 Å"}, "shortest_distances_of_other_pairs_Å": {"Pd–Pd": 3.19}, "lowest_mixture_of_other_formulas": [{"formula": "Pd8Al21", "space_group": "I4_1/a", "share_of_atoms": 0.906, "formation_energy_eV_per_atom": -0.556, "structure_is_from": "the Materials Project"}, {"formula": "Al", "share_of_atoms": 0.094}], "energy_above_that_mixture_meV_per_atom": 46}, "measured": ["Measured on PdAl3 (phase not stated): density 4.583 g/cm³ (X-ray)."], "notes_on_the_results": {"notes": ["DFT reaches this structure both by itself and after a learned potential has taken the relaxation's first steps. No distortion of lower symmetry was looked for, except any that an order of spins or orbitals brings, so the crystal may be unstable against one.", "Another structure of this formula, one built by analogy with a form of NiAl₃, in space group Pnma, lies 20 meV per atom below the crystal. That structure has a formation energy of −0.478 eV per atom and 16.2 Å³ per atom, and is listed with 16 atoms in its primitive cell. On its own mesh of k-points, that structure's gap is zero in r²SCAN.", "No moments survive from a start with parallel spins."]}, "run_times": {"relaxation_and_ground_state": ["The learned potential PET-MAD, first guess at the structure, which DFT may not use (8 atoms): 21 s on 4 vCPUs (AMD EPYC).", "r²SCAN single point, 4 runs (8 atoms): from 6 s (90 k-points, spin-polarised) to 18 s (264 k-points, spin-polarised, light settings) on 4 vCPUs, summing to 52 s.", "r²SCAN relaxation, 2 runs (8 atoms): 8 s (288 k-points, 8 steps) and 49 s (750 k-points, 10 steps) on 16 vCPUs (AMD EPYC).", "r²SCAN relaxation, 3 runs (8 atoms): from 10 s (108 k-points, 2 steps) to 19 s (288 k-points, 6 steps) on 4 vCPUs, summing to 42 s.", "r²SCAN single point with band energies (8 atoms, 384 k-points, bands at 524 k-points): 25 s on 4 vCPUs (AMD EPYC).", "Together these used 25 vCPU-minutes."]}}